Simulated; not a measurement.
{"step": "SiHF* → SiF* + H*", "face": "Ir(211)", "about": "Part of a network of reactions for the thermal atomic layer deposition of Ir on itself. The slab was cut from the crystal at rev-vdW-DF2's lattice (a = 3.859 Å), and is 8.5 Å thick, with its lowest 50% of atoms held. It has (111) terraces three atoms wide, between (100) steps. In rev-vdW-DF2's tests of this slab with Cl, CO and an adatom, a finer k-mesh than the energies' moved an energy of adsorption by up to 0.008 eV (0.4%), a wider cell (where the site was the same) by 0.009 eV (0.5%), and more held layers by 0.02 eV (1.2%), where the percentages are of those energies' mean size.", "method": "Plane-wave PAW DFT in our DFT code. rev-vdW-DF2 made the structures and vibrations, from starts that learned potentials proposed, and r²SCAN+rVV10, optB88-vdW and RPBE are single points on those structures. optB88-vdW is close kin to rev-vdW-DF2, so their agreement shows little, and RPBE has no dispersion, so it binds large fragments too weakly. A star marks what is adsorbed. Each fragment is alone in its cell on a clean face, where a film that grows is crowded and rough. Energies are electronic, with no zero-point energy unless they say so. The slab is Ir72, with its lowest 36 atoms held, in a cell of 1.09 nm² by 25 Å, with a dipole correction. Its k-mesh is 2×2 shifted for structures and 3×3 shifted for energies, which are extrapolated from a Gaussian smearing of 0.2 eV. Each energy had a search for lower electronic states. rev-vdW-DF2's also tested for a magnet, and the other methods have spin only where it found one. Wavenumbers are with the slab held still, so by the reduced mass the stretch of a bond to one of its atoms is too low, by up to about half where that atom is much the lighter. Reactants and products are each at their lowest found, and apart, from runs that aren't among those timed here. Atoms count as bonded within 1.22 times the sum of their covalent radii plus 0.1 Å, and hollows of different stacking aren't told apart.", "search": "The learned potential PET-MAD began 18 scans and 40 guesses with the bonds half made, and refined the lowest, which it also tried at 24 other places. Another learned potential climbed from 32 copies of the lowest tops. DFT tried 2 of the lowest paths, and a lower one may exist. Moves between sites and conformers are taken to be faster than the step. One calculator jumped between all these structures, which is the likely cause of any warning on its trajectory's energy.", "known_errors": ["Against 15 barriers of small molecules on Ru, Rh, Ir and NiAl, derived from measurements (three are those of functionals that match molecular beams, one of them RPBE), the mean absolute error was 0.41 eV (46% of the mean size) in rev-vdW-DF2, 0.50 (55%) in r²SCAN+rVV10, 0.35 (39%) in optB88-vdW and 0.16 (18%) in RPBE. On average rev-vdW-DF2 put the 7 from the gas 0.56 eV (77%) too low, the 5 splittings on the surface 0.29 eV (31%) too low and the 3 recombinations 0.28 eV (22%) too high. In rev-vdW-DF2, 29 differences between them of over 0.2 eV (0.87 on average) were 58% off, and 86% had the right sign. So rev-vdW-DF2 missed our pass mark (0.2 eV and 25%, with differences under 50% off and 85% right in sign). RPBE met it. Trends between faces are barely tested. No measured case had a halogen, a precursor or a large ligand, or was on Mo or a silicide.", "A random 162 steps were searched again on PET-MAD alone, about three times as hard and from another seed. In rev-vdW-DF2 its top was over 0.1 eV lower (about 14% of a typical barrier) in 24, and that much higher in 11. Only 10 of the lower ones were converged saddles that lead to the products, and those were at most 0.5 eV lower.", "As a test of the program alone, VASP made r²SCAN+rVV10 single points on the same structures for 1099 steps of smaller fragments without spin. Its barriers differed from our DFT code's by a mean 0.004 eV (0.6% of their mean size), and by at most 0.03."], "outcome": "The top is a saddle that was converged on DFT's forces, with a negative curvature along its mode. DFT relaxations from its two sides gave the structures before and after it. Those could stop at 0.05 eV/Å, so either may be a shelf and no true minimum. The saddle's mode hardly changes the reacting Si–H distance, so it's mainly another motion, such as a turn, a slide or an approach to the slab.", "top_above_the_reactants_eV": {"rev-vdW-DF2": 0.06, "r²SCAN+rVV10": 0.01, "optB88-vdW": 0.12, "RPBE": 0.17, "range": "0.16 eV, of values near zero (0.11 eV without RPBE)"}, "reaction_energy_eV": {"rev-vdW-DF2": -1.62, "r²SCAN+rVV10": -1.93, "optB88-vdW": -1.44, "RPBE": -1.49, "range": "0.49 eV, 30% of their mean size (0.49 eV without RPBE)", "signs": "agree"}, "rates": {"about": "By transition-state theory, at kT/h over the highest in free energy of the top and the two sides, with no tunnelling, diffusion or count of equivalent paths. Where two fragments meet, a constant is per site, and is to be multiplied by both coverages. The adsorbate's atoms vibrate harmonically on a rigid slab, with imaginary modes and those under 50 cm⁻¹ raised to that, which understates the entropy of what is loosely bound.", "°C": [200, 300, 400], "forward": {"rev-vdW-DF2_zero_point_change_to_the_top_eV": -0.03, "rev-vdW-DF2_prefactor_over_the_top_at_300_°C_per_s": "1.8e+12", "log10_rate_constant_per_s": {"rev-vdW-DF2": [11.8, 11.9, 12.0], "r²SCAN+rVV10": [12.4, 12.4, 12.4], "optB88-vdW": [11.3, 11.5, 11.6], "RPBE": [10.7, 11.0, 11.2], "range": [1.7, 1.4, 1.2], "range_without_RPBE": [1.1, 0.9, 0.8]}}, "backward": {"rev-vdW-DF2_zero_point_change_to_the_top_eV": 0.0, "rev-vdW-DF2_prefactor_over_the_top_at_300_°C_per_s": "6.6e+12", "log10_rate_constant_per_s": {"rev-vdW-DF2": [-5.2, -2.0, 0.2], "r²SCAN+rVV10": [-8.0, -4.3, -1.7], "optB88-vdW": [-3.8, -0.9, 1.2], "RPBE": [-5.0, -1.8, 0.4], "range": [4.2, 3.4, 2.9], "range_without_RPBE": [4.2, 3.4, 2.9]}}}, "in_rev-vdW-DF2": {"apart": {"SiHF*": "Si to 2 Ir", "SiF*": "Si to 4 Ir", "H*": "H to 2 Ir"}, "along_the_path": {"before": {"eV_against_the_top_on_the_structures_mesh": -0.03, "parting_Si2–H3_Å": 1.49, "bonded": "Si to 2 Ir"}, "top": {"eV_against_the_top_on_the_structures_mesh": 0.0, "parting_Si2–H3_Å": 1.51, "bonded": "Si to 2 Ir"}, "after": {"eV_against_the_top_on_the_structures_mesh": -1.67, "parting_Si2–H3_Å": 3.14, "bonded": "Si to 4 Ir; H to 2 Ir"}}, "at_the_top": {"bonds_to_the_slab_Å": {"Si2–Ir(s)": [2.37, 2.39]}, "own_bonds_Å": {"F1–Si2": 1.61, "Si2–H3": 1.51}, "bader_charge_e": 0.67, "bader_charges_e": {"F1": -0.86, "Si2": 2.13, "H3": -0.6}, "work_function_eV": {"clean": 5.53, "with_it": 5.66}, "d_band_centre_of_the_bonded_atoms_when_clean_eV": -2.06, "largest_move_of_a_slab_atom_Å": 0.07, "wavenumbers_cm-1": "86i 106 158 221 281 431 690 821 1987", "structure_Å": "F1 0.00 0.00 2.16; Si2 0.30 -1.06 0.99; H3 1.46 -1.87 1.53; Ir(s) 0.01 -0.37 -1.28; Ir(s) -1.51 -2.23 0.00"}}, "run_times": ["a search for a fragment's poses with the learned potential PET-MAD (75 atoms): 172 s on 16 vCPUs (AMD EPYC).", "a search for a step's saddles with the learned potential PET-MAD (75 atoms): 917 s on 16 vCPUs (AMD EPYC).", "rev-vdW-DF2 search for a saddle and its ends in our DFT code, with the learned potential PET-MAD choosing the steps (75 atoms): 1,010 s on 16 vCPUs (AMD EPYC).", "rev-vdW-DF2 relaxation of a slab in our DFT code (72 atoms): 37 s on 16 vCPUs (AMD EPYC).", "rev-vdW-DF2 single point on a slab in our DFT code, with a search for lower electronic states, 3 runs (72 to 75 atoms): 23 to 393 s each on 16 vCPUs (AMD EPYC).", "r²SCAN+rVV10 single point on a slab in our DFT code, with a search for lower electronic states, 2 runs (72 to 75 atoms): 120 to 380 s each on 16 vCPUs (AMD EPYC, Intel Xeon).", "optB88-vdW single point on a slab in our DFT code, with a search for lower electronic states, 2 runs (72 to 75 atoms): 40 to 48 s each on 16 vCPUs (AMD EPYC).", "RPBE single point on a slab in our DFT code, with a search for lower electronic states, 2 runs (72 to 75 atoms): 37 to 199 s each on 16 vCPUs (AMD EPYC, Intel Xeon).", "searches for saddles and their ends with a learned potential, and not DFT (75 atoms): 19 s on one shared H100.", "rev-vdW-DF2 force constants of an adsorbate by finite differences in our DFT code (75 atoms): 420 s on 16 vCPUs (Intel Xeon)."]}